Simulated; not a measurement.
{"formula": "TaNb2Mn9", "space_group": "R-3m", "property": "electric field gradients and quadrupole couplings", "method": {"name": "r²SCAN", "program": "dft", "known_error": "In our tests on 74 crystals, none a known magnet or with a U, 83 quadrupole couplings lay typically 10% from the measured ones, but small ones can be far off, and in four salts with nearly degenerate d orbitals Fe's Mössbauer splittings were mostly 1.6 to 3 times too large."}, "notes": ["The gradients are for atoms at rest. Vzz is the tensor's principal value of largest size. A coupling is the size of eQVzz/h, for the isotope's tabulated quadrupole moment Q (Stone, IAEA, INDC(NDS)-0833, 2021). A site's number counts its element's sites in the structure's order.", "Spin–orbit coupling is left out, which can move the gradients at and beside Ta. In our tests it moved some heavy elements' by next to nothing, and Bi's in Bi₂Se₃ by over half.", "The remaining notes are on the crystal's structure and ground state.", "A non-collinear magnetic order, of which none was calculated, may be lower.", "r²SCAN can give a metal moments that are too large, or that the real one lacks, and can choose the wrong order.", "r²SCAN's large moments on Mn made several metals' volumes over 5% too large in our tests."], "caution": "Some of these results are doubtful; see the notes after them.", "structure": {"cell": {"a": 4.97, "c": 24.004}, "sites": [["Ta", "3a", 0, 0, 0], ["Nb", "6c", 0, 0, 0.1405], ["Mn", "3b", 0, 0, 0.5], ["Mn", "6c", 0, 0, 0.3365], ["Mn", "18h", 0.1618, 0.8382, 0.2483]], "relaxed_in": "r²SCAN", "starting_structure": "a calculated one from the Alexandria database"}, "values": {"sites": {"Ta": {"Vzz_1e21_V_per_m2": -12.7, "asymmetry": 0.23, "isotope": "181Ta", "quadrupole_coupling_size_MHz": 972, "highest_NQR_line_MHz": 207}, "Nb": {"Vzz_1e21_V_per_m2": -1.74, "asymmetry": 0.82, "Vzz_axis": "towards a neighbouring Mn", "isotope": "93Nb", "quadrupole_coupling_size_MHz": 13.5, "highest_NQR_line_MHz": 2.12}, "Mn1": {"Vzz_1e21_V_per_m2": -3.43, "asymmetry": 0.4, "isotope": "55Mn", "quadrupole_coupling_size_MHz": 27.3, "highest_NQR_line_MHz": 7.97}, "Mn2": {"Vzz_1e21_V_per_m2": -2.76, "asymmetry": 0.26, "isotope": "55Mn", "quadrupole_coupling_size_MHz": 22.0, "highest_NQR_line_MHz": 6.52}, "Mn3": {"Vzz_1e21_V_per_m2": -2.82, "asymmetry": 0.46, "isotope": "55Mn", "quadrupole_coupling_size_MHz": 22.5, "highest_NQR_line_MHz": 6.51}}}, "ground_state": {"method": "r²SCAN", "program": "dft", "energy_above_hull_meV_per_atom": 128, "magnetic_order": "antiferromagnetic"}, "notes_on_the_results": {"notes": ["By Löwdin's projections, Nb's d orbitals hold 4.50 electrons, and dxy + dx²−y² − (dxz + dyz)/2 − dz² is −0.06, with z along the axis of Vzz. These counts move charge from anions to cations, so they compare only between sites with like neighbours, and to about 0.03 electron. A positive imbalance makes Vzz more positive, but uneven p orbitals, which aren't counted, often outweigh it.", "At Ta, Mn1, Mn2 and Mn3, a coarser mesh of k-points may change the gradient by up to a quarter, or by 0.04 × 10²¹ V/m² where it is small.", "The gradients are those of the magnetic state, whose order, uneven filling of the orbitals or slight distortion can give a site a gradient or an asymmetry that the structure's symmetry forbids. Where it makes a site's atoms differ, the largest is given. Vzz runs from −2.82 to +2.01 at Mn3. An NQR line leaves out the hyperfine field of that order, which would split it.", "Where the asymmetry is near 1, Vzz's sign and axis say little.", "The remaining notes are on the crystal's structure and ground state.", "In its magnetic order, a distortion strains the crystal by up to 1.4% and shifts atoms by up to 0.09 Å, which is averaged out in the structure that is given."]}, "run_times": {"this_property": ["r²SCAN single point with electric field gradients, 2 runs (24 atoms, spin-polarised): 85 s (270 k-points) and 2.8 min (588 k-points) on 16 vCPUs (AMD EPYC).", "r²SCAN single point (24 atoms, 270 k-points, spin-polarised): 2.4 min on 16 vCPUs (Intel Xeon).", "Together these used 1.8 vCPU-hours."]}}